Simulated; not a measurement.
{"material": "amorphous SiO₂/largely crystalline HfO₂ with an oxide layer of 75% Dy and 25% Ce", "family": "dipole layers between amorphous silica and largely crystalline hafnia", "design": {"dopant": "Ce", "codopant": "Dy", "share": 75}, "added_cations_1e14_per_cm2": {"Ce": 1.81, "Dy": 5.44}, "method": "Learned potentials made this structure. NEP89 quenched the two films, and PET-MAD relaxed them, and then, with every mass set to 25 u, melted the middle of the stack at 5000 K, held it at 3200 K for 4.5 ps, cooled it to 1400 K in 9 ps and then to 100 K, and relaxed it. r²SCAN in our DFT code at 500 eV (PAW, Γ point, dipole correction) then relaxed it for up to 12 steps, towards 0.12 eV/Å. Atoms tagged 0 stayed where the potentials put them, and those tagged 2 moved as one body. The undoped stacks' and crystalline oxides' values were calculated beforehand in our DFT code, with the same PAW files. A threshold shift is the vacuum step of a blank, which is the same stack with a layer of HfO₂, less this stack's. The learned potential is poor for open 4f shells, so it melted Y in place of Dy, and only the DFT relaxation tells the two apart. There Dy is trivalent, with its 4f electrons held in the core, so their levels are left out of the gap.", "check_against_measurements": "This method missed its check: for six elements, differences between mean shifts were 0.32 V off, where 0.25 was allowed and predicting no change gives 0.44. That supports a large change's direction, and not its size. The other quantities are unchecked. No measured shift was compared for Ce. Measured with Dy alone, in other stacks: about −0.25 V from a 1 nm cap, of which an unknown share reached the interface (Van Elshocht et al., Journal of Vacuum Science and Technology B 27, 209, 2009).", "limits": "There is no silicon channel, gate metal or fixed charge, and the layer was put at the interface by hand. The potentials have no explicit long-range electrostatics. PET-MAD's energies favour large dipoles more than r²SCAN's do, so it probably exaggerates differences between layers. The slab's free faces can set its gap. The melt's height is fixed by an assumed volume for each oxide, which the added thickness mostly repeats.", "note": "This is one small glass. Its step scatters from glass to glass by 0.6 to 1.2 V, depending on the layer, so only the mean of many is a prediction. A state's shares are as our DFT code divides it among the atoms, and another division would give other shares.", "caution": "Some of these results are doubtful; see the notes after them.", "zero_of_the_shifts": "The blank only adds HfO₂ to HfO₂, which should shift nothing, yet its vacuum step lies 0.26 ± 0.05 V from that of the stack with no layer, for an unknown cause. So the zero of these shifts is unsure by about that much, and those from the blank were mostly more negative than the measured ones.", "threshold_shift_of_all_cells_V": {"mean": -0.515, "standard_error": 0.065, "cells": 123, "mean_from_the_stack_with_no_layer": -0.246}, "r2SCAN": {"vacuum_step_hafnia_less_silica_eV": -0.087, "slab_gap_eV": 0.469, "highest_filled_state_shares": {"Si": 0.0, "O": 0.96, "Hf": 0.04, "Ce": 0.0, "Dy": 0.0}, "lowest_empty_state_shares": {"Si": 0.0, "O": 0.04, "Hf": 0.0, "Ce": 0.96, "Dy": 0.0}, "threshold_shift_V": -1.456, "largest_force_left_eV_per_angstrom": 0.532, "dopants": {"Ce": {"effective_coordination_number": 3.93, "oxygen_bond_angstrom": 2.158, "share_of_its_oxygens_on_Si": 0.33, "share_of_its_oxygens_on_Hf": 0.56}, "Dy": {"effective_coordination_number": 5.34, "oxygen_bond_angstrom": 2.252, "share_of_its_oxygens_on_Si": 0.44, "share_of_its_oxygens_on_Hf": 0.59}}, "Si_O_Si_bridges": 41, "oxygens_on_one_Si": 14, "O_O_bonds": 0}, "structure_from_the_learned_potentials": {"cell_angstrom": [10.5, 10.5, 29.0], "elements": "Si O Si Si Si O O O O Si O O Si O O O O O Si O O Si O O Si Si O Si O Si O O O O Si O O Si O Si O O O Si Si O Si Si Si O Si O O O Si O O O O O O O O Si O O O O O Si O O Hf O Hf O O O O O O Hf O O O Hf Hf O Hf O O Hf Hf Hf O O Hf O Hf O O Hf Hf Hf O Hf O O O Hf O O Hf Hf Hf O O O O O O Hf O O Hf O O O O O O O O O O Hf O O Hf Hf O O O O Ce O O O O O O O Ce O O Dy Dy O Dy O Dy O O Dy Dy", "tags": "000010011100010000011100110110011101101110000110110000111001101111001000221212122212212122222111211121122122221122122121122111222221111112111111111111111111111111111", "positions_angstrom": [[8.664, 9.329, 6.099], [10.185, 8.838, 6.038], [7.684, 6.596, 5.952], [7.259, 2.282, 8.378], [7.832, 9.884, 12.641], [2.057, 10.131, 6.02], [5.978, 1.662, 7.584], [4.658, 8.088, 12.481], [7.964, 7.834, 9.951], [2.864, 2.417, 8.863], [9.453, 3.037, 5.105], [3.985, 9.291, 7.495], [4.941, 5.082, 6.125], [9.774, 9.934, 9.395], [10.035, 4.465, 7.354], [1.264, 8.725, 8.083], [8.048, 9.364, 7.619], [1.68, 3.224, 8.151], [7.469, 8.053, 8.418], [0.214, 9.933, 14.328], [3.634, 7.392, 9.525], [9.449, 0.064, 15.081], [6.226, 5.941, 5.609], [8.746, 0.332, 5.488], [5.272, 4.331, 9.016], [8.134, 7.12, 11.425], [8.416, 2.32, 7.262], [9.12, 0.697, 10.179], [4.277, 3.096, 8.874], [5.539, 1.998, 6.038], [4.389, 0.881, 5.768], [1.612, 5.814, 11.862], [9.534, 6.243, 11.55], [7.776, 1.327, 9.566], [3.386, 0.126, 6.809], [2.457, 2.207, 10.401], [0.431, 5.11, 9.727], [2.026, 5.938, 5.972], [3.281, 0.047, 15.812], [4.763, 9.592, 11.835], [6.805, 3.711, 9.006], [6.88, 1.986, 5.115], [7.811, 8.13, 5.35], [4.512, 8.522, 8.796], [0.859, 4.606, 8.268], [10.326, 1.799, 10.24], [1.248, 1.298, 10.926], [1.22, 8.806, 6.462], [1.696, 3.823, 15.311], [5.063, 4.871, 10.502], [9.922, 4.499, 5.725], [8.8, 5.603, 5.33], [1.813, 5.718, 7.573], [5.887, 7.891, 8.277], [0.496, 6.317, 10.835], [2.66, 4.548, 16.403], [8.233, 8.343, 12.486], [4.932, 5.23, 7.728], [3.539, 5.602, 5.506], [1.548, 10.259, 10.455], [6.104, 7.029, 18.108], [0.9, 5.006, 5.209], [4.807, 9.562, 10.168], [0.717, 9.194, 9.526], [8.76, 0.282, 11.684], [8.066, 10.32, 14.174], [4.967, 3.49, 5.814], [1.839, 7.519, 5.719], [0.655, 7.827, 10.356], [8.409, 1.913, 5.691], [7.998, 6.759, 7.566], [3.024, 1.074, 8.053], [6.192, 5.226, 22.369], [7.304, 3.476, 22.079], [4.812, 10.215, 19.732], [10.025, 10.474, 21.881], [6.185, 10.323, 18.305], [7.634, 1.727, 23.893], [5.586, 1.732, 20.044], [4.825, 1.724, 23.845], [10.024, 3.469, 21.877], [3.528, 10.473, 23.468], [8.682, 5.815, 18.683], [2.056, 10.473, 22.076], [7.305, 10.478, 22.079], [0.109, 9.735, 18.441], [0.94, 1.723, 22.358], [0.848, 5.302, 20.248], [0.942, 8.723, 22.361], [2.384, 8.724, 23.891], [2.383, 1.726, 23.884], [8.78, 3.473, 23.466], [0.942, 5.222, 22.359], [4.455, 3.997, 14.942], [4.794, 5.354, 13.327], [5.671, 5.258, 15.881], [6.193, 8.728, 22.367], [0.444, 3.877, 17.577], [10.041, 6.899, 19.689], [0.756, 6.54, 18.022], [4.776, 10.476, 21.885], [5.005, 6.985, 19.745], [4.704, 3.703, 19.786], [8.779, 10.476, 23.468], [7.636, 5.224, 23.895], [1.853, 4.938, 18.559], [10.078, 1.724, 23.837], [4.826, 5.225, 23.844], [2.054, 6.973, 22.077], [6.19, 1.727, 22.368], [3.411, 0.292, 18.425], [1.485, 2.228, 15.684], [3.528, 6.972, 23.469], [3.526, 3.473, 23.468], [7.0, 5.311, 17.468], [10.023, 6.972, 21.877], [4.826, 8.723, 23.841], [0.712, 8.682, 20.105], [2.383, 5.223, 23.89], [5.913, 9.18, 15.562], [3.657, 7.504, 15.766], [8.782, 6.974, 23.469], [7.636, 8.73, 23.894], [8.405, 3.928, 16.794], [2.707, 1.755, 17.335], [3.818, 8.436, 18.972], [4.775, 6.974, 21.884], [10.078, 5.222, 23.834], [4.775, 3.474, 21.886], [2.055, 3.475, 22.072], [10.078, 8.719, 23.837], [6.0, 5.222, 20.296], [3.654, 5.485, 19.327], [9.224, 9.954, 16.587], [8.64, 1.626, 18.568], [3.231, 8.899, 17.024], [2.962, 3.054, 18.89], [7.304, 6.977, 22.084], [9.755, 2.363, 17.082], [6.778, 1.749, 18.157], [9.041, 8.488, 18.754], [5.999, 8.686, 20.343], [7.941, 6.745, 16.181], [2.604, 3.736, 13.972], [5.543, 0.699, 14.898], [6.253, 10.19, 12.373], [8.564, 3.607, 12.496], [6.984, 6.167, 11.907], [3.735, 0.028, 12.686], [4.313, 2.357, 16.186], [6.9, 1.399, 16.235], [5.595, 2.764, 13.818], [10.453, 3.805, 12.708], [0.751, 1.142, 18.027], [1.03, 1.686, 12.466], [3.772, 6.37, 11.471], [9.821, 5.686, 16.603], [1.318, 8.954, 17.176], [5.398, 7.175, 14.65], [0.293, 4.548, 14.872], [6.375, 4.159, 12.242], [5.957, 3.631, 18.221], [9.539, 1.675, 15.213], [2.006, 0.503, 14.068], [7.434, 8.686, 17.251]]}, "structure_after_r2SCAN": {"cell_angstrom": [10.5, 10.5, 29.0], "elements": "Si O Si Si Si O O O O Si O O Si O O O O O Si O O Si O O Si Si O Si O Si O O O O Si O O Si O Si O O O Si Si O Si Si Si O Si O O O Si O O O O O O O O Si O O O O O Si O O Hf O Hf O O O O O O Hf O O O Hf Hf O Hf O O Hf Hf Hf O O Hf O Hf O O Hf Hf Hf O Hf O O O Hf O O Hf Hf Hf O O O O O O Hf O O Hf O O O O O O O O O O Hf O O Hf Hf O O O O Ce O O O O O O O Ce O O Dy Dy O Dy O Dy O O Dy Dy", "tags": "000010011100010000011100110110011101101110000110110000111001101111001000221212122212212122222111211121122122221122122121122111222221111112111111111111111111111111111", "positions_angstrom": [[8.664, 9.329, 6.099], [10.185, 8.838, 6.038], [7.684, 6.596, 5.952], [7.259, 2.282, 8.378], [8.08, 9.897, 12.572], [2.057, 10.131, 6.02], [5.978, 1.662, 7.584], [4.682, 8.172, 12.361], [7.894, 7.756, 9.967], [2.881, 2.428, 8.849], [9.453, 3.037, 5.105], [3.985, 9.291, 7.495], [4.941, 5.082, 6.125], [9.72, 9.829, 9.436], [10.035, 4.465, 7.354], [1.264, 8.725, 8.083], [8.048, 9.364, 7.619], [1.68, 3.224, 8.151], [7.469, 8.053, 8.418], [0.572, 10.19, 14.09], [3.573, 7.465, 9.526], [9.792, 0.324, 14.771], [6.226, 5.941, 5.609], [8.746, 0.332, 5.488], [5.284, 4.37, 9.018], [8.209, 7.141, 11.46], [8.416, 2.32, 7.262], [9.14, 0.69, 10.094], [4.282, 3.136, 8.946], [5.539, 1.998, 6.038], [4.389, 0.881, 5.768], [1.618, 5.88, 11.899], [9.463, 6.079, 11.488], [7.761, 1.273, 9.523], [3.386, 0.126, 6.809], [2.483, 2.168, 10.376], [0.479, 5.039, 9.749], [2.026, 5.938, 5.972], [3.655, 0.293, 15.519], [4.94, 9.647, 11.725], [6.801, 3.706, 9.024], [6.88, 1.986, 5.115], [7.811, 8.13, 5.35], [4.512, 8.522, 8.796], [0.859, 4.606, 8.268], [10.362, 1.762, 9.994], [1.228, 1.275, 10.779], [1.22, 8.806, 6.462], [1.968, 3.778, 14.996], [5.097, 5.068, 10.43], [9.922, 4.499, 5.725], [8.8, 5.603, 5.33], [1.813, 5.718, 7.573], [5.887, 7.891, 8.277], [0.469, 6.228, 10.868], [2.932, 4.622, 16.0], [8.654, 8.427, 12.34], [4.932, 5.23, 7.728], [3.539, 5.602, 5.506], [1.536, 10.216, 10.407], [6.595, 7.194, 17.75], [0.9, 5.006, 5.209], [4.93, 9.604, 10.078], [0.689, 9.113, 9.536], [8.881, 0.466, 11.672], [8.348, 10.279, 14.123], [4.967, 3.49, 5.814], [1.839, 7.519, 5.719], [0.569, 7.746, 10.349], [8.409, 1.913, 5.691], [7.998, 6.759, 7.566], [3.024, 1.074, 8.053], [6.55, 5.394, 21.996], [7.662, 3.644, 21.705], [5.208, 10.382, 19.374], [10.383, 10.641, 21.508], [6.531, 10.524, 17.898], [7.992, 1.894, 23.519], [5.933, 1.919, 19.65], [5.184, 1.891, 23.471], [10.382, 3.636, 21.504], [3.886, 10.641, 23.094], [9.128, 5.985, 18.226], [2.414, 10.64, 21.702], [7.664, 10.646, 21.706], [0.632, 9.908, 18.101], [1.298, 1.891, 21.985], [1.203, 5.482, 19.876], [1.3, 8.891, 21.987], [2.742, 8.892, 23.517], [2.741, 1.894, 23.51], [9.138, 3.641, 23.092], [1.3, 5.39, 21.986], [4.71, 4.096, 14.858], [4.745, 5.421, 13.206], [6.089, 5.373, 15.512], [6.551, 8.895, 21.994], [0.74, 4.065, 17.301], [10.455, 7.082, 19.309], [1.196, 6.738, 17.643], [5.134, 10.644, 21.511], [5.422, 7.15, 19.362], [5.081, 3.903, 19.431], [9.137, 10.643, 23.094], [7.994, 5.392, 23.522], [2.2, 5.097, 18.23], [10.436, 1.892, 23.464], [5.184, 5.392, 23.47], [2.412, 7.141, 21.704], [6.548, 1.894, 21.995], [3.634, 0.439, 18.319], [1.592, 2.269, 15.597], [3.886, 7.14, 23.096], [3.884, 3.641, 23.094], [7.458, 5.474, 17.076], [10.381, 7.14, 21.504], [5.184, 8.891, 23.467], [1.111, 8.812, 19.744], [2.741, 5.391, 23.516], [5.944, 9.243, 15.454], [3.923, 7.471, 15.388], [9.14, 7.141, 23.095], [7.994, 8.897, 23.521], [8.835, 4.157, 16.249], [2.979, 1.838, 17.201], [4.323, 8.577, 18.45], [5.133, 7.141, 21.511], [10.436, 5.389, 23.46], [5.133, 3.641, 21.512], [2.413, 3.643, 21.699], [10.436, 8.886, 23.463], [6.382, 5.398, 19.926], [4.046, 5.673, 18.91], [9.68, 10.599, 16.374], [8.899, 2.063, 18.274], [3.784, 8.981, 16.526], [3.314, 3.258, 18.577], [7.662, 7.145, 21.711], [10.072, 2.538, 16.786], [7.08, 1.978, 17.791], [9.535, 8.643, 18.208], [6.389, 8.85, 19.964], [8.343, 6.986, 15.759], [2.932, 3.286, 13.79], [5.788, 0.862, 14.72], [6.489, 10.057, 12.313], [8.327, 3.434, 12.147], [7.022, 6.412, 12.22], [4.035, 0.24, 12.507], [4.703, 2.484, 16.14], [7.31, 1.616, 15.86], [5.756, 2.857, 13.629], [10.077, 3.409, 12.872], [1.058, 1.382, 17.951], [0.943, 1.698, 12.296], [3.674, 6.46, 11.472], [10.256, 5.931, 16.201], [1.838, 9.236, 16.79], [5.747, 7.234, 14.302], [0.614, 4.544, 14.525], [6.33, 4.335, 12.108], [6.353, 3.875, 17.861], [9.759, 1.976, 14.6], [2.372, 0.842, 13.822], [7.807, 8.865, 16.883]]}, "notes_on_the_results": {"known_limit": "Where our DFT code holds a lanthanide's 4f shell in the core, it uses pslibrary's PAW files with an added f projector. That projector was set by agreement with VASP, so a repeat in VASP isn't wholly independent. "}, "run_times": ["melt and quench of 2 cells with the learned potential PET-MAD, 64 runs (165 atoms): 2,135 to 6,013 s each on 4 vCPUs (AMD EPYC, Intel Xeon).", "r²SCAN relaxation in our DFT code, 128 runs (165 atoms): 300 to 4,334 s each on 16 vCPUs (AMD EPYC, Intel Xeon).", "HSE06 single point in our DFT code, 4 runs (165 atoms): 596 to 1,143 s each on 16 vCPUs (AMD EPYC, Intel Xeon)."]}